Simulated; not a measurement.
{"step": "O–H → H on another O, sought towards the channel's middle, in a cell of charge +1", "site": "one of the stack's own O atoms", "place": "1.6 Å into the amorphous InGa₃Zn₂O₈ from interface 2, amorphous InGa₃Zn₂O₈ over amorphous Al₂O₃", "stack": "amorphous Al₂O₃ on amorphous InGa₃Zn₂O₈", "series": ["a proton's hop in amorphous InGa₃Zn₂O₈, towards the channel's middle, in a stack of amorphous Al₂O₃ on amorphous InGa₃Zn₂O₈, by its depth at interface 2, amorphous InGa₃Zn₂O₈ over amorphous Al₂O₃"], "model": "The clean cell has 270 atoms and is 11.0 × 11.0 Å in the plane. It repeats 14 Å of amorphous InGa₃Zn₂O₈ and 11 Å of amorphous Al₂O₃, with no vacuum. The periodic stack has 14 Å of amorphous InGa₃Zn₂O₈ and 11 Å of amorphous Al₂O₃, with two abrupt interfaces and no hydrogen. Both glasses were melted and quenched together, with walls to keep their cations from mixing, on the learned potential NEP89, and then annealed on the learned potential PET-MAD, while a restraint kept the layers from polarising along the normal. This one was chosen from 8 that r²SCAN relaxed, by their energies, gaps, built-in fields and odd coordinations. It was quenched as InGaZnO₄, and Ga then replaced half of the In, evenly in depth and on the sites with fewer neighbours. r²SCAN aged it by keeping whichever of 1022 local disturbances lowered it, and relaxed its atoms and its period at a fixed area. The glass rearranged on that replacement, with atoms moving by up to 2.2 Å, so a site may have other neighbours than in the InGaZnO₄ stack. It is one model of many possible local structures.", "method": "Plane-wave PAW DFT in our DFT code, with waves that fade out about a cutoff of 510 eV and end at 561, the one k-point (¼, ¼, ¼) and 0.01 eV of Gaussian smearing. A model of springs sketched routes for this step, with its possible partners and the sides from which they meet. A learned potential followed those, and proposed 2 routes. The meta-GGA r²SCAN took a single point at each one's top, and relaxed the ends of each, with all atoms free in a fixed lattice. It ran a climbing-image nudged elastic band of five inner images on 1 of them. The screened hybrid HSE06 then relaxed that route's ends and band again. The values in the double range-separated hybrid HISS are single points on HSE06's structures. A charge's periodic images are removed by this study's own solution of Komsa and Pasquarello's model for layered dielectrics. A band edge is the bulk's in the same functional, lined up by the potential in its layer. Every functional's start, top and end were solved with a search for lower electronic states. This is one step at one site of one model, and another mechanism can be lower. The energies have no vibrations, tunnelling or temperature.", "known_errors": "Against 10 measured activation energies of H₂'s reaction with dangling bonds and of the H's loss, with zero-point terms, HSE06 was 0.35 eV off on average (16% of their size). That missed our marks, but beat predicting no change between like cases. The others' mean misses were: HISS 0.36 eV (17%), r²SCAN 0.39 eV (18%). At the Si and Ge of a channel, its barriers counted from H₂ in the gas were on average 0.33 eV too low (21%), and its energies to free an H atom 0.48 eV too high (18%). Some of the measured barriers count from H₂ dissolved in the oxide, which could move that first error by 0.1 eV (6%) either way. Those are all in Si, SiGe, SiC or SiO₂, and no other material's, passivant's or step's energy was checked. In 162 cases drawn at random, a wider search from another seed found a top over 0.1 eV lower in r²SCAN for 11, by up to 1.05 eV (65% of its barrier). In 124 cases, VASP's r²SCAN barrier on the same structures differed by 0.01 eV on average (0.9%).", "notes": ["In r²SCAN another route's end, with the products placed otherwise, lies 0.63 eV under this one's, so the barrier from there is that much higher.", "The two paths differ in whether Zn46–O136 and Zn46–O77 change, so some of the functionals' spread may come from that."], "conventions": "The reaction energy is the end's less the start's. Each is this route's own local minimum, with the reactants or the products side by side, and their lowest form can lie well under it. Atoms keep their numbers in the clean stack, but for added ones and the site's own H, which follow those, and z runs across the layers. Each near atom is given in one periodic image, so a bond may cross the cell's edge. An IAO charge is an atom's charge in our DFT code's intrinsic atomic orbitals. This thin cell's gap is wider than the bulk's, so it can hold a carrier on atoms that it would leave in a thick layer.", "bonds_in_HSE06": {"broken": ["Zn45–O100", "Zn45–O131", "O128–H271"], "formed": ["Zn45–O93", "Zn45–O198", "O131–H271"]}, "barrier_eV": {"HSE06": 0.6, "HISS": 0.69, "r²SCAN": 0.59}, "reverse_barrier_eV": {"HSE06": 0.05, "HISS": 0.08, "r²SCAN": 0.03}, "reaction_energy_eV": {"HSE06": 0.55, "HISS": 0.61, "r²SCAN": 0.55}, "agreement_of_the_functionals": {"spread_of_the_barrier": "0.10 eV, or 17% of HSE06's barrier", "all_give_the_reaction_energy_one_sign": true}, "paths": {"HSE06": {"distance_along_it_angstrom": [0.0, 0.38, 0.83, 1.21, 1.64, 2.03, 2.37], "uncorrected_energy_eV": [0.0, 0.02, 0.15, 0.3, 0.46, 0.6, 0.55], "lengths_angstrom": {"Zn45–O93": [2.76, 2.61, 2.45, 2.34, 2.25, 2.2, 2.2], "Zn45–O100": [2.26, 2.37, 2.54, 2.64, 2.74, 2.83, 2.87], "Zn45–O131": [1.98, 2.01, 2.08, 2.2, 2.45, 2.58, 2.65], "Zn45–O198": [2.82, 2.56, 2.37, 2.26, 2.13, 2.1, 2.11], "O128–H271": [0.96, 0.96, 0.96, 0.97, 1.01, 1.22, 1.48], "O131–H271": [2.83, 2.68, 2.24, 1.87, 1.56, 1.19, 1.03]}}, "r²SCAN": {"distance_along_it_angstrom": [0.0, 0.42, 0.76, 1.16, 1.62, 2.02, 2.36], "uncorrected_energy_eV": [0.0, 0.03, 0.12, 0.28, 0.45, 0.59, 0.55], "lengths_angstrom": {"Zn45–O93": [2.69, 2.61, 2.49, 2.38, 2.27, 2.23, 2.22], "Zn45–O100": [2.28, 2.36, 2.46, 2.53, 2.64, 2.73, 2.77], "Zn45–O131": [1.97, 2.0, 2.06, 2.17, 2.44, 2.56, 2.64], "Zn45–O198": [2.95, 2.64, 2.43, 2.29, 2.15, 2.11, 2.13], "Zn46–O77": [2.57, 2.54, 2.48, 2.39, 2.31, 2.27, 2.25], "Zn46–O136": [2.16, 2.18, 2.23, 2.33, 2.43, 2.48, 2.52], "O128–H271": [0.97, 0.97, 0.97, 0.97, 1.01, 1.23, 1.48], "O131–H271": [2.79, 2.58, 2.31, 1.91, 1.57, 1.19, 1.03]}}}, "hydrogen's_vibrations_in_r²SCAN": {"moving_atoms_with_all_others_held": ["H271"], "harmonic_modes_per_cm": {"start": [727, 890, 3576], "top": ["446i", 1298, 1506], "end": [1078, 1357, 2289]}, "zero_point_energy_to_add_eV": {"barrier": {"H": -0.148, "D": -0.105}, "reverse_barrier": {"H": -0.119, "D": -0.084}, "reaction_energy": {"H": -0.029, "D": -0.021}}}, "rates": {"about": "Estimates as (kT/h) exp(−barrier/kT), with any zero-point term above, and with no entropy or tunnelling. They are for atoms that already lie as at that end, so the supply of a reactant isn't in them. A barrier under 0.15 eV has none, nor has a path with no top between its ends, or an end that is held or that lies over a dip. The isotope ratio is from the harmonic partition functions of the modes above. An error of 0.1 eV is a factor of 18 at 125 °C, and of 6 at 400 °C.", "forward at 125 °C": {"log10_per_second": {"HSE06": 7.2, "HISS": 6.1, "r²SCAN": 7.3}, "spread_in_decades": 1.2, "rate_over_that_with_D_for_every_moving_H": 4.0}, "forward at 400 °C": {"log10_per_second": {"HSE06": 9.8, "HISS": 9.1, "r²SCAN": 9.8}, "spread_in_decades": 0.7, "rate_over_that_with_D_for_every_moving_H": 2.5}}, "electrons_in_HSE06": {"gap of amorphous InGa₃Zn₂O₈, eV": 2.86, "start": {"iao_charges": {"H271": 0.38, "O128": -0.88, "O131": -0.94}}, "top": {"iao_charges": {"H271": 0.35, "O128": -0.99, "O131": -0.8}}, "end": {"iao_charges": {"H271": 0.36, "O128": -1.05, "O131": -0.76}}}, "ends_in_HSE06": {"start": [{"atom": "H271", "bonds_angstrom": {"O128": 0.963}}, {"atom": "O128", "bonds_angstrom": {"H271": 0.963, "Ga9": 1.932, "Zn45": 2.004, "Zn51": 2.16}, "bond_angles_degrees": [91.4, 105.0, 112.0, 112.4, 116.2, 118.4]}, {"atom": "O131", "bonds_angstrom": {"Ga19": 1.823, "Ga37": 1.874, "Zn45": 1.978}, "bond_angles_degrees": [95.9, 122.5, 136.9]}], "end": [{"atom": "H271", "bonds_angstrom": {"O131": 1.025}}, {"atom": "O128", "bonds_angstrom": {"Ga9": 1.885, "Zn45": 1.951, "Zn51": 2.006}, "bond_angles_degrees": [85.1, 102.5, 111.6]}, {"atom": "O131", "bonds_angstrom": {"H271": 1.025, "Ga19": 1.887, "Ga37": 1.929}, "bond_angles_degrees": [99.0, 111.1, 138.6]}]}, "near_atoms_in_HSE06_angstrom": {"start": {"H271": [0.56, -0.46, -1.16], "O131": [-0.88, 0.06, 1.21], "O128": [0.82, 0.46, -1.07], "Zn45": [0.63, 1.25, 0.76], "Ga19": [-2.24, -0.27, 0.04], "O100": [1.73, -0.51, 1.66], "Ga37": [-0.01, -0.85, 2.59], "Ga9": [0.04, 1.57, -2.44], "Ga15": [1.98, -2.06, 0.61], "Zn51": [2.98, 0.42, -0.89], "O77": [0.67, -2.86, -0.42], "O96": [-2.54, 0.78, -1.41], "O65": [-2.09, -2.04, -0.36], "O92": [-0.7, -0.48, -3.04], "Zn46": [-1.25, -2.26, -2.09], "O93": [0.59, 3.0, -1.38], "O88": [2.98, -1.47, -0.86], "O203": [0.38, -2.68, 2.33], "O198": [3.19, 2.1, -0.09], "O238": [-3.62, 0.17, 1.28], "O242": [0.44, 0.45, 3.9], "O64": [-1.69, -1.25, 3.42], "Ga17": [-2.89, 0.07, 3.02], "O243": [-2.39, 1.85, 3.05]}, "top, those over 0.1 Å from the start": {"H271": [0.0, 0.0, 0.0], "O131": [-0.73, -0.09, 0.93], "O128": [0.73, 0.4, -0.88], "Zn45": [0.99, 1.79, 0.51], "O100": [1.83, -0.63, 1.74], "Ga37": [0.05, -0.82, 2.5], "Ga9": [0.02, 1.42, -2.34], "Zn51": [2.78, 0.35, -0.9], "Zn46": [-1.13, -2.21, -2.03], "O198": [3.01, 2.04, 0.0], "O64": [-1.68, -1.21, 3.31]}, "end, those over 0.1 Å from the start": {"H271": [-0.12, -0.06, 0.21], "O131": [-0.78, -0.12, 0.99], "O128": [0.74, 0.43, -0.9], "Zn45": [0.98, 1.79, 0.48], "Ga19": [-2.37, -0.34, -0.01], "O100": [1.8, -0.64, 1.75], "Ga9": [0.04, 1.43, -2.34], "Zn51": [2.74, 0.37, -0.95], "Zn46": [-1.09, -2.2, -2.03], "O198": [3.02, 2.05, -0.01]}}, "run_times": ["r²SCAN relaxation in our DFT code (270 atoms): 85 s on 16 vCPUs (AMD EPYC).", "r²SCAN single point with a search for lower states in our DFT code, 4 runs (270 to 271 atoms): 137 to 216 s each on 16 vCPUs (AMD EPYC).", "sketches of the reaction's routes from a model of springs: 5 s on 2 vCPUs (AMD EPYC).", "searches for saddles and their ends with a learned potential, and not DFT (271 atoms): 19 s on one shared H100.", "r²SCAN single point in our DFT code, 2 runs (271 atoms): 53 to 131 s each on 16 vCPUs (AMD EPYC, Intel Xeon).", "r²SCAN relaxation of a reaction's end in our DFT code, 4 runs (271 atoms): 116 to 163 s each on 16 vCPUs (AMD EPYC).", "r²SCAN elastic band in our DFT code (271 atoms): 835 s on 16 vCPUs (AMD EPYC).", "HSE06 relaxation in our DFT code (270 atoms): 25 s on one H200.", "HSE06 single point with a search for lower states in our DFT code (270 atoms): 588 s on 32 vCPUs (AMD EPYC).", "HSE06 relaxation of a reaction's end in our DFT code (271 atoms): 25 s on one H200.", "HSE06 relaxation of a reaction's end in our DFT code (271 atoms): 21 s on one H100.", "HSE06 elastic band in our DFT code (271 atoms): 87 s on one H100.", "HSE06 single point with a search for lower states in our DFT code, 2 runs (271 atoms): 38 to 40 s each on one H100.", "HSE06 single point with a search for lower states in our DFT code (271 atoms): 35 s on one H200.", "HISS single point with a search for lower states in our DFT code, 2 runs (271 atoms): 58 to 63 s each on one H100.", "HISS single point with a search for lower states in our DFT code (270 atoms): 559 s on 32 vCPUs (AMD EPYC).", "HISS single point with a search for lower states in our DFT code (271 atoms): 80 s on one H200.", "r²SCAN displacements of hydrogen in our DFT code, 3 runs (271 atoms): 215 to 273 s each on 16 vCPUs (AMD EPYC)."]}